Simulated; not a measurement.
{"formula": "ZnGeP2", "space_group": "I-42d", "property": "thermal expansion", "method": {"name": "the quasi-harmonic approximation to first order (Grüneisen's relation), by finite displacements in r²SCAN", "program": "The DFT code for the forces and stresses, with our own scripts for the phonons and their sums", "known_error": "In our test of r²SCAN on 31 insulators without moments, mostly simple and all bonded in three dimensions, the mean coefficient near 300 K was typically 9% from the measured one, and nine in ten were within 20%, while the seven whose axes were compared, all uniaxial, were typically 1 × 10⁻⁶/K off along an axis and 4 at worst, which a crystal that expands more may exceed."}, "notes": ["The phonons are frozen waves at 3 special wavevectors, in supercells of up to 32 atoms, with the crystal pulled and pushed by up to 0.8%.", "The modes and the stiffness are kept as at 0 K, so above 300 K a real crystal's coefficient usually rises further than these do.", "The full quasi-harmonic approximation, which lets the crystal soften as it swells and here, as a simplification, takes each frequency as a straight line in the strain, tends to overshoot in insulators.", "The listed modes are at the volume of 0 K, and their Grüneisen parameters are for pressure from all sides. A single mode's is less sure than a group's, above all at a low frequency.", "Left out are defects, melting and other changes of phase, and any anharmonicity beyond the modes' shift with strain.", "A mean coefficient is over the directions, and at one temperature unless a range is named. The bulk moduli are Reuss's bound. Those at 0 and 300 K are the static lattice's at those temperatures' volumes, so they have only the softening that comes from swelling. The modes are grouped by frequency, and their Grüneisen parameters are weighted by heat capacity. Those, the thermal pressures and any compliances are at the volume of 0 K with zero-point motion, and the mean coefficient is the thermal pressure over three times the modulus there.", "Wavevectors q are in the reciprocal axes of the conventional cell.", "The remaining notes are on the crystal's structure and ground state.", "The gap in r²SCAN is typically 20 to 30% too narrow, by our tests."], "caution": "The crystal's structure or ground state is in some doubt; see the notes after the results.", "structure": {"cell": {"a": 5.446, "c": 10.73}, "sites": [["Zn", "4a", 0, 0, 0], ["Ge", "4b", 0, 0, 0.5], ["P", "8d", 0.2542, 0.25, 0.125]], "relaxed_in": "r²SCAN", "starting_structure": "a measured one from the Crystallography Open Database"}, "values": {"mean_linear_expansion_at_300_K_1e-6_per_K": 6.4, "expansion_by_axis_at_300_K_1e-6_per_K": {"a": 7.1, "b": 7.1, "c": 4.9}, "thermal_pressure_by_axis_at_300_K_MPa_per_K": {"a": 1.6, "b": 1.6, "c": 1.5}, "compliances_at_0_K_per_TPa": {"S11 + S12": 7.19, "S13": -3.13, "S33": 10.2}, "mean_linear_expansion_by_temperature_1e-6_per_K": {"100 K": 2.2, "200 K": 5.2, "300 K": 6.4, "400 K": 6.9, "500 K": 7.2, "700 K": 7.4, "1000 K": 7.5, "1300 K": 7.6}, "mean_linear_expansion_from_300_to_1000_K_1e-6_per_K": 7.3, "fully_quasi_harmonic_expansion_at_300_K_1e-6_per_K": 6.5, "mean_gruneisen_parameter_at_300_K": 0.87, "mean_frequency_by_third_of_the_modes_cm-1": {"lowest": 104, "middle": 258, "highest": 371}, "gruneisen_parameter_by_third_of_the_modes": {"lowest": 0.2, "middle": 1.3, "highest": 1.3}, "part_of_mean_expansion_by_third_of_the_modes_1e-6_per_K": {"lowest": 0.5, "middle": 3.1, "highest": 2.8}, "thermal_pressure_at_300_K_MPa_per_K": 1.6, "zero_point_swelling_percent_of_volume": 0.5, "volume_at_300_K_Å3_per_atom": 20.06, "density_at_300_K_g_per_cm3": 4.14, "static_bulk_modulus_GPa": 84, "bulk_modulus_at_0_K_GPa": 83, "bulk_modulus_at_300_K_GPa": 82, "heat_capacity_at_constant_pressure_at_300_K_J_per_K_mol_atoms": 22.0, "specific_heat_at_300_K_J_per_g_K": 0.439, "calculated_wavevectors": [{"at": "q = (1/4, 0, 1/4)", "percent_of_zone": 25.0, "modes_as_cm-1_and_gruneisen_parameter": [[54, 0.2], [65, 0.5], [97, 1.2], [104, -0.1], [109, 0.1], [117, 0.1], [124, 0.5], [137, 0.2], [144, 0.4], [197, 1.24], [204, 1.29], [225, 0.97], [312, 1.41], [324, 1.49], [328, 1.43], [330, 1.4], [339, 1.31], [347, 1.32], [365, 1.39], [367, 1.31], [380, 1.34], [383, 1.31], [387, 1.21], [393, 1.25]]}, {"at": "q = (1/4, 0, 3/4)", "percent_of_zone": 25.0, "modes_as_cm-1_and_gruneisen_parameter": [[76, 0.1], [94, 0.4], [100, 0.0], [103, 0.0], [108, 0.1], [114, -0.1], [120, 0.2], [129, 0.4], [147, 1.0], [191, 1.0], [208, 1.28], [217, 1.28], [313, 1.48], [319, 1.56], [328, 1.43], [335, 1.44], [348, 1.3], [355, 1.28], [365, 1.34], [369, 1.34], [377, 1.17], [382, 1.32], [385, 1.28], [390, 1.25]]}, {"at": "q = (1/2, 1/4, 1/4)", "percent_of_zone": 50.0, "modes_as_cm-1_and_gruneisen_parameter": [[84, -0.3], [90, 0.0], [94, -0.1], [99, 0.2], [105, 0.4], [112, 0.2], [119, 0.4], [139, 0.4], [171, 1.18], [193, 1.23], [203, 1.11], [210, 1.01], [310, 1.41], [320, 1.5], [325, 1.45], [333, 1.42], [346, 1.33], [354, 1.31], [366, 1.36], [367, 1.33], [378, 1.24], [384, 1.26], [387, 1.35], [387, 1.25]]}]}, "measured": ["The measured bulk modulus is 79 GPa, at room temperature, by x-ray diffraction under pressure (Block et al., Physica A: Statistical Mechanics and its Applications, 1989).", "Measured: density 4.17 g/cm³ (chalcopyrite).", "Measured: heat capacity 78.4 J/(mol K) (single crystal).", "Measured: heat capacity 92.8 J/(mol K) (single crystal).", "Measured: linear thermal expansion coefficient 7.8 10⁻⁶/K (tetragonal, single crystal, along a).", "Measured: linear thermal expansion coefficient 5 10⁻⁶/K (tetragonal, single crystal, along c).", "Measured: volume 20.05 Å³/atom (diffraction)."], "ground_state": {"method": "r²SCAN", "program": "dft", "energy_above_hull_meV_per_atom": 0, "magnetic_order": "none"}, "notes_on_the_results": {"notes": ["As a check, another set that samples the zone more coarsely (3 special wavevectors, in supercells of up to 32 atoms) gives a mean coefficient of 6.3 × 10⁻⁶/K and a mean Grüneisen parameter of 0.86. Along an axis the two sets' coefficients differ by up to 0.6 × 10⁻⁶/K. Both sets were chosen by the learned potentials PET-OMAD and PET-MAD, which give 5.1 and 6.3 × 10⁻⁶/K for the mean coefficient, on structures that the potentials relaxed and DFT didn't.", "In the coarser set of wavevectors, the Grüneisen parameters of the groups of modes differ by up to 0.03, and their mean frequencies by up to 1%.", "Modes with a negative Grüneisen parameter cancel 1% of what the rest adds to the mean coefficient. In the coarser set that share is 3%.", "In DFT the crystal has no imaginary mode at the wavevectors that were calculated for these numbers, near the volume that zero-point motion gives it. It is stable throughout the zone in the learned potentials PET-OMAD, PET-MAD and PET-OMat, on structures that the potentials relaxed and DFT didn't.", "A separate calculation of its harmonic spectrum, by frozen waves, found no imaginary mode at its own wavevectors.", "The remaining notes are on the crystal's structure and ground state.", "Learned potentials relaxed some other structures of this formula and put them higher, and DFT didn't calculate them, so one may still be lower."]}, "run_times": {"this_property": ["The learned potential PET-OMAD, relaxation, and quasi-harmonic phonons in supercells (8-atom unit cell): 1.8 min on 4 vCPUs (Intel Xeon).", "The learned potential PET-MAD, relaxation, and quasi-harmonic phonons in supercells (8-atom unit cell): 2.6 min on 4 vCPUs (Intel Xeon).", "The learned potential PET-OMat, relaxation, and quasi-harmonic phonons in supercells (8-atom unit cell): 96 s on 4 vCPUs (Intel Xeon).", "r²SCAN single point, 89 runs: from 6 s (8 atoms, 147 k-points) to 4.1 min (32 atoms, 32 k-points, 544 eV cutoff) on 4 vCPUs, summing to 2.1 h.", "r²SCAN single point, 160 runs (32 atoms): from 13 s (32 k-points, 544 eV cutoff) to 80 s (48 k-points) on 16 vCPUs, summing to 74 min.", "r²SCAN single point, 15 runs (32 atoms, 50 k-points): 3 to 4 s each on one H100 GPU, summing to 50 s.", "Together these used 29 vCPU-hours and 50 s of an H100."]}}